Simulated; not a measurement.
{"formula": "C15H18ClNO4S", "space_group": "P2_1", "property": "Bader charges", "method": {"name": "r²SCAN+rVV10, with Bader's analysis of the density", "program": "our DFT code", "known_error": "In our tests on over 100 crystals, our DFT code's and VASP's mean charges of an element differed by 0.01 e in the median, and by about 0.3 e at most, in perchlorates, where our DFT code's match a calculation with all the electrons."}, "notes": ["Sites are numbered by element in the order of the structure's list, and are given only where an element's atoms differ by 0.05 e or more.", "A Bader charge is not an oxidation state: in a salt it's usually smaller, and in an alloy it also counts how the atoms share the space.", "Our own script averages the atoms' charges, and gives any maximum of the density on a bond between two like atoms of a non-metal or metalloid to those atoms.", "The remaining notes are on the crystal's structure and ground state.", "In a crystal of molecules, the gap in r²SCAN+rVV10 was typically 35 to 45% narrower than by G₀W₀ in our tests."], "structure": {"cell": {"a": 6.254, "b": 10.529, "c": 12.053, "beta": 93.85}, "sites": [["C", "2a", -0.0127, 0.0073, 0.3702], ["C", "2a", 0.0304, 0.0132, 0.0148], ["C", "2a", 0.0199, 0.1372, 0.3838], ["C", "2a", 0.1437, 0.9351, 0.3231], ["C", "2a", 0.211, 0.4915, -0.0095], ["C", "2a", 0.2062, 0.194, 0.3507], ["C", "2a", 0.2208, 0.3987, 0.1761], ["C", "2a", 0.2412, 0.3331, 0.372], ["C", "2a", 0.2755, 0.3732, 0.9289], ["C", "2a", 0.2971, 0.9608, 0.7299], ["C", "2a", 0.3302, 0.9906, 0.2887], ["C", "2a", 0.3228, 0.6084, 0.949], ["C", "2a", 0.3607, 0.1202, 0.3032], ["C", "2a", 0.4845, 0.5, 0.3079], ["C", "2a", 0.4943, 0.5146, 0.4339], ["H", "2a", 0.0706, 0.0777, 0.9482], ["H", "2a", 0.0797, 0.0582, 0.094], ["H", "2a", 0.1014, 0.6947, 0.5798], ["H", "2a", 0.1193, 0.9252, 1.0071], ["H", "2a", 0.0934, 0.3761, 0.3984], ["H", "2a", 0.1574, 0.4619, 0.6045], ["H", "2a", 0.2002, 0.2888, 0.9609], ["H", "2a", 0.1483, 0.8373, 0.8092], ["H", "2a", 0.2243, 0.3826, 0.841], ["H", "2a", 0.2763, 0.6928, -0.0059], ["H", "2a", 0.2744, 0.6221, 0.8612], ["H", "2a", 0.368, 0.578, 0.4589], ["H", "2a", 0.3501, 0.0497, 0.5339], ["H", "2a", 0.4494, 0.3616, 0.9371], ["H", "2a", 0.449, 0.9327, 0.2513], ["H", "2a", 0.445, 0.5912, 0.2685], ["H", "2a", 0.5048, 0.1654, 0.277], ["H", "2a", 0.4968, 0.5979, 0.9585], ["O", "2a", 0.0795, 0.3204, 0.1494], ["O", "2a", 0.1394, 0.026, 0.7086], ["O", "2a", 0.2995, 0.4827, 0.1074], ["O", "2a", 0.298, 0.8531, 0.7857], ["N", "2a", 0.3169, 0.4076, 0.2795], ["S", "2a", 0.452, 0.3546, 0.4832], ["Cl", "2a", 0.101, 0.7732, 0.3062]], "relaxed_in": "r²SCAN+rVV10", "starting_structure": "a measured one from the Crystallography Open Database"}, "values": {"mean_charges_e": {"C": 0.32, "H": 0.09, "O": -1.23, "N": -1.23, "S": 0.0, "Cl": -0.23}, "charges_of_unlike_sites_e": {"C1": -0.02, "C2": -0.03, "C3": -0.03, "C4": 0.03, "C5": 0.44, "C6": 0.0, "C7": 2.18, "C8": 0.29, "C9": -0.02, "C10": 1.7, "C11": 0.0, "C12": 0.0, "C13": -0.02, "C14": 0.39, "C15": -0.09, "H1": 0.03, "H2": 0.04, "H3": 0.07, "H4": 0.03, "H5": 0.08, "H6": 0.09, "H7": 0.04, "H8": 0.66, "H9": 0.02, "H10": 0.02, "H11": 0.02, "H12": 0.06, "H13": 0.1, "H14": 0.01, "H15": 0.07, "H16": 0.1, "H17": 0.09, "H18": 0.02, "O1": -1.28, "O2": -1.24, "O3": -1.15, "O4": -1.23}, "mean_basin_volumes_Å3": {"C": 8.7, "H": 6.6, "O": 16.2, "N": 10.0, "S": 26.7, "Cl": 31.9}}, "ground_state": {"method": "r²SCAN+rVV10", "program": "our DFT code", "energy_above_hull_meV_per_atom": 191, "magnetic_order": "none"}, "notes_on_the_results": {"notes": ["The basins leave out 4% of the cell, where the density is under 0.001 electrons per bohr³.", "The remaining notes are on the crystal's structure and ground state.", "Its volume ends 7% smaller than in the measured structure from which it began. The calculation leaves out thermal and zero-point expansion."]}, "run_times": {"this_property": ["Our DFT code, r²SCAN+rVV10 single point with Bader charges (80 atoms, 54 k-points): 89 s on 16 vCPUs (Intel Xeon)."]}}